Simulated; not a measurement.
{"series": "H at the O vacancy of amorphous InGaZnO₄ in a stack of amorphous Al₂O₃ on amorphous InGaZnO₄, by its depth at interface 2, amorphous InGaZnO₄ over amorphous Al₂O₃", "what_changes": "its depth, and with it the local bonds and strain, which differ from site to site", "about": "These values are gathered from the members' own records, and the series may have further members that aren't given here. A pair of members is compared in the methods that have both. The methods disagree on it if two put it in opposite orders, each by more than any stated margin, and it's otherwise too close to tell if one is within that margin. Signs are counted likewise. A percentage is null where the mean size is within the margin. Agreement between methods doesn't show that they're right.", "quantities": [{"quantity": "the binding energy against the free atoms or radicals, in eV, with the Fermi level at mid-gap in amorphous InGaZnO₄", "methods_and_checks": ["Plane-wave PAW DFT, with waves that fade out about a cutoff of 510 eV and end at 561, the one k-point (¼, ¼, ¼) and 0.01 eV of Gaussian smearing. The meta-GGA r²SCAN and the screened hybrid HSE06 each relaxed all the atoms, at a fixed lattice. The learned potential PET-MAD proposed the forms. Each defect is in its lowest held charge, and a group such as OH is whole unless a note says otherwise. A layer's band edges are calculated apart, in the same functional on a k-mesh, and lined up by the potential at its inner atoms. They are the bulk material's, and lack a thin layer's confinement, though a monolayer's are those of the lone sheet. A crystal's have r²SCAN's shift from spin–orbit coupling, which nothing else has, and a glass's lie in the tails of its bands. Against 10 measured activation energies of H₂'s reaction with dangling bonds and of the H's loss, with zero-point terms, HSE06 was 0.35 eV off on average (16% of their size). That missed our marks, but beat predicting no change between like cases. The others' mean misses were: HISS 0.36 eV (17%), r²SCAN 0.39 eV (18%). At the Si and Ge of a channel, its barriers counted from H₂ in the gas were on average 0.33 eV too low (21%), and its energies to free an H atom 0.48 eV too high (18%). Some of the measured barriers count from H₂ dissolved in the oxide, which could move that first error by 0.1 eV (6%) either way. Those are all in Si, SiGe, SiC or SiO₂, and no other material's, passivant's or step's energy was checked. r²SCAN's anharmonic X–H stretches were on average 2.6% from 12 measured ones, some of them on free surfaces. That failed our check, as it did no better between like cases than predicting no change. Against 10 measured levels of dangling bonds at Si and SiC under SiO₂, HSE06 was 0.58 eV off on average (28% of the gap). That failed our check, as it did no better between like cases than predicting no change. On Si its +1/0 levels were on average 0.31 eV too low (28%), and its 0/−1 levels 0.13 eV too high (12%). On SiC those of a C adatom over a second-layer C, which may not be the measured centre, were 2.01 eV too high (62%). Against 46 measured levels of main-group defects in bulk crystals, placed in the middle of such stacks' channels, HSE06 gave a value for 43, and was 0.13 eV off on average (7% of the gap). That missed our marks, but beat predicting no change between like cases. Against 24 measured levels of transition metals placed likewise, HSE06 was 0.18 eV off on average (13% of the gap). That passed our check. Against 9 measured levels in insulators, which are less surely assigned, HSE06 gave a value for 7, and was 0.54 eV off on average (8% of the insulator's calculated gap), mostly too low. That missed our marks, but beat predicting no change between like cases. Against 36 measured valence offsets at insulators, HSE06 was 0.73 eV off on average (36% of their size), mostly too low. That missed our marks, but beat predicting no change between like cases. HSE06's isotropic hyperfine couplings were a median of 22% from 9 measured ones. That missed our marks, but beat predicting no change between like cases. For amorphous Al₂O₃ on amorphous InGaZnO₄, the HSE06 barrier for holes from amorphous InGaZnO₄ into amorphous Al₂O₃, as a mean over its interfaces, is 1.21 eV (127%) under one laboratory's measurement, and has the opposite sign, so which side's band edge is the higher is probably wrong here."], "members": [{"member": "at a depth of 0.7 Å (O135, which was bonded to one Al, one Ga and one In)", "note": "At mid-gap HSE06 has the charge +2 when bare, and +3 with the passivant. In HSE06's charge +3 the passivant has left the vacancy's neighbours, and bonds only to O93. That charge's energies and levels are those of the open vacancy with the passivant beside it.", "HSE06": 4.13, "HISS": 4.32}, {"member": "at a depth of 1.6 Å (O109, which was bonded to two In and two Zn)", "note": "At mid-gap HSE06 has the charge +2 when bare, and +3 with the passivant. In HSE06's charge +3 the passivant has left the vacancy's neighbours, and bonds only to O209. The vacancy has itself moved or spread, so that charge's energies and levels include a rearrangement, which the bare defect's may lack. Bare: In HSE06's charge +2 and +1 the stack has rebonded well beyond the defect, and an atom over 5 Å away has moved by over 1 Å. Its energy and levels include that rearrangement. With the passivant: In HSE06's charge +3 the stack has rebonded well beyond the defect, and an atom over 5 Å away has moved by over 1 Å. Its energy and levels include that rearrangement.", "HSE06": 3.73, "HISS": 3.75, "r²SCAN": 3.44}, {"member": "at a depth of 2.5 Å (O76, which was bonded to two In, one Ga and one Zn)", "note": "At mid-gap HSE06 has the charge +2 when bare, and +3 with the passivant. In HSE06's charge +3 the passivant has left the vacancy's neighbours, and bonds only to O80 and O87. The vacancy has itself moved or spread, so that charge's energies and levels include a rearrangement. In HSE06's charge +1 the passivant has left the vacancy's neighbours, and bonds only to O93. That charge's energies and levels are those of the open vacancy with the passivant beside it. This site's other passivants may count from the higher form, so their energies needn't compare with these. Bare: In HSE06's charge +2 the form given has rebonded, so that the defect left the site at which it was made, or spread into the glass. A level to a charge that stayed includes that rearrangement, which needn't be undone when the carrier returns. Bare: In r²SCAN charge +2 lies 1.07 eV lower, by its relaxation alone, once the defect has moved in another way, which isn't counted here. Bare: In r²SCAN charge +1 lies 0.47 eV lower, by its relaxation alone, once the defect has moved to a site nearby, which isn't counted here. Bare: In charge +1 the atoms ended in different forms in HSE06 and r²SCAN, so part of their difference is one of structure. With the passivant: In HSE06 these atoms have left their sites in the clean stack, by up to 2.0 Å: in charge +3, O93. The energies and levels of such a charge include that rearrangement.", "HSE06": 3.53, "HISS": 3.65, "r²SCAN": 3.24}, {"member": "at a depth of 6.6 Å (O95, which was bonded to two Ga, one In and one Zn)", "note": "At mid-gap HSE06 has the charge +2 when bare, and +3 with the passivant. In HSE06's charge +3 the passivant has left the vacancy's neighbours, and bonds only to O64. The stack's own O258 lies within 1.2 Å of the vacant site, so that charge's energies and levels aren't those of an open vacancy. In HSE06's charge +2 the passivant has left the vacancy's neighbours, and bonds only to O258. That charge's energies and levels are those of the open vacancy with the passivant beside it. In HSE06's charge +1 the passivant has left the vacancy's neighbours, and bonds only to O258. That charge's energies and levels are those of the open vacancy with the passivant beside it. Bare: In HSE06 these atoms have left their sites in the clean stack, by up to 1.8 Å: in charge +1, Zn60 and O242; in charge 0, Zn60, O140 and O242. The energies and levels of such a charge include that rearrangement. With the passivant: In HSE06 these atoms have left their sites in the clean stack, by up to 1.9 Å: in charge +3, Zn60 and O258; in charge +2 and +1, Zn60. The energies and levels of such a charge include that rearrangement. With the passivant: In HSE06's charge +3, +2 and +1 the stack has rebonded well beyond the defect, and an atom over 5 Å away has moved by over 1 Å. Its energy and levels include that rearrangement."}]}, {"quantity": "the energy that passivation takes up, in eV, with atoms exchanged with their elements and the Fermi level at mid-gap in amorphous InGaZnO₄"}, {"quantity": "the level +3/+1 with the passivant, in eV over the valence edge of amorphous InGaZnO₄", "methods_and_checks": ["Plane-wave PAW DFT, with waves that fade out about a cutoff of 510 eV and end at 561, the one k-point (¼, ¼, ¼) and 0.01 eV of Gaussian smearing. The meta-GGA r²SCAN and the screened hybrid HSE06 each relaxed all the atoms, at a fixed lattice. The learned potential PET-MAD proposed the forms. Each defect is in its lowest held charge, and a group such as OH is whole unless a note says otherwise. A layer's band edges are calculated apart, in the same functional on a k-mesh, and lined up by the potential at its inner atoms. They are the bulk material's, and lack a thin layer's confinement, though a monolayer's are those of the lone sheet. A crystal's have r²SCAN's shift from spin–orbit coupling, which nothing else has, and a glass's lie in the tails of its bands. Against 10 measured activation energies of H₂'s reaction with dangling bonds and of the H's loss, with zero-point terms, HSE06 was 0.35 eV off on average (16% of their size). That missed our marks, but beat predicting no change between like cases. The others' mean misses were: HISS 0.36 eV (17%), r²SCAN 0.39 eV (18%). At the Si and Ge of a channel, its barriers counted from H₂ in the gas were on average 0.33 eV too low (21%), and its energies to free an H atom 0.48 eV too high (18%). Some of the measured barriers count from H₂ dissolved in the oxide, which could move that first error by 0.1 eV (6%) either way. Those are all in Si, SiGe, SiC or SiO₂, and no other material's, passivant's or step's energy was checked. r²SCAN's anharmonic X–H stretches were on average 2.6% from 12 measured ones, some of them on free surfaces. That failed our check, as it did no better between like cases than predicting no change. Against 10 measured levels of dangling bonds at Si and SiC under SiO₂, HSE06 was 0.58 eV off on average (28% of the gap). That failed our check, as it did no better between like cases than predicting no change. On Si its +1/0 levels were on average 0.31 eV too low (28%), and its 0/−1 levels 0.13 eV too high (12%). On SiC those of a C adatom over a second-layer C, which may not be the measured centre, were 2.01 eV too high (62%). Against 46 measured levels of main-group defects in bulk crystals, placed in the middle of such stacks' channels, HSE06 gave a value for 43, and was 0.13 eV off on average (7% of the gap). That missed our marks, but beat predicting no change between like cases. Against 24 measured levels of transition metals placed likewise, HSE06 was 0.18 eV off on average (13% of the gap). That passed our check. Against 9 measured levels in insulators, which are less surely assigned, HSE06 gave a value for 7, and was 0.54 eV off on average (8% of the insulator's calculated gap), mostly too low. That missed our marks, but beat predicting no change between like cases. Against 36 measured valence offsets at insulators, HSE06 was 0.73 eV off on average (36% of their size), mostly too low. That missed our marks, but beat predicting no change between like cases. HSE06's isotropic hyperfine couplings were a median of 22% from 9 measured ones. That missed our marks, but beat predicting no change between like cases. For amorphous Al₂O₃ on amorphous InGaZnO₄, the HSE06 barrier for holes from amorphous InGaZnO₄ into amorphous Al₂O₃, as a mean over its interfaces, is 1.21 eV (127%) under one laboratory's measurement, and has the opposite sign, so which side's band edge is the higher is probably wrong here."], "members": [{"member": "at a depth of 0.7 Å (O135, which was bonded to one Al, one Ga and one In)", "note": "In HSE06's charge +3 the passivant has left the vacancy's neighbours, and bonds only to O93. That charge's energies and levels are those of the open vacancy with the passivant beside it.", "HSE06": 2.61, "HISS": 3.2, "TASK": 1.53, "r²SCAN": 1.62}, {"member": "at a depth of 1.6 Å (O109, which was bonded to two In and two Zn)", "note": "In HSE06's charge +3 the passivant has left the vacancy's neighbours, and bonds only to O209. The vacancy has itself moved or spread, so that charge's energies and levels include a rearrangement, which the bare defect's may lack. Bare: In HSE06's charge +2 and +1 the stack has rebonded well beyond the defect, and an atom over 5 Å away has moved by over 1 Å. Its energy and levels include that rearrangement. With the passivant: In HSE06's charge +3 the stack has rebonded well beyond the defect, and an atom over 5 Å away has moved by over 1 Å. Its energy and levels include that rearrangement.", "HSE06": 2.49, "HISS": 2.99, "TASK": 1.69, "r²SCAN": 1.55}, {"member": "at a depth of 2.5 Å (O76, which was bonded to two In, one Ga and one Zn)", "note": "In HSE06's charge +3 the passivant has left the vacancy's neighbours, and bonds only to O80 and O87. The vacancy has itself moved or spread, so that charge's energies and levels include a rearrangement. In HSE06's charge +1 the passivant has left the vacancy's neighbours, and bonds only to O93. That charge's energies and levels are those of the open vacancy with the passivant beside it. This site's other passivants may count from the higher form, so their energies needn't compare with these. Bare: In HSE06's charge +2 the form given has rebonded, so that the defect left the site at which it was made, or spread into the glass. A level to a charge that stayed includes that rearrangement, which needn't be undone when the carrier returns. Bare: In r²SCAN charge +2 lies 1.07 eV lower, by its relaxation alone, once the defect has moved in another way, which isn't counted here. Bare: In r²SCAN charge +1 lies 0.47 eV lower, by its relaxation alone, once the defect has moved to a site nearby, which isn't counted here. Bare: In charge +1 the atoms ended in different forms in HSE06 and r²SCAN, so part of their difference is one of structure. With the passivant: In HSE06 these atoms have left their sites in the clean stack, by up to 2.0 Å: in charge +3, O93. The energies and levels of such a charge include that rearrangement.", "HSE06": 2.58, "HISS": 3.17, "TASK": 2.0}, {"member": "at a depth of 6.6 Å (O95, which was bonded to two Ga, one In and one Zn)", "note": "In HSE06's charge +3 the passivant has left the vacancy's neighbours, and bonds only to O64. The stack's own O258 lies within 1.2 Å of the vacant site, so that charge's energies and levels aren't those of an open vacancy. In HSE06's charge +2 the passivant has left the vacancy's neighbours, and bonds only to O258. That charge's energies and levels are those of the open vacancy with the passivant beside it. In HSE06's charge +1 the passivant has left the vacancy's neighbours, and bonds only to O258. That charge's energies and levels are those of the open vacancy with the passivant beside it. Bare: In HSE06 these atoms have left their sites in the clean stack, by up to 1.8 Å: in charge +1, Zn60 and O242; in charge 0, Zn60, O140 and O242. The energies and levels of such a charge include that rearrangement. With the passivant: In HSE06 these atoms have left their sites in the clean stack, by up to 1.9 Å: in charge +3, Zn60 and O258; in charge +2 and +1, Zn60. The energies and levels of such a charge include that rearrangement. With the passivant: In HSE06's charge +3, +2 and +1 the stack has rebonded well beyond the defect, and an atom over 5 Å away has moved by over 1 Å. Its energy and levels include that rearrangement."}]}]}